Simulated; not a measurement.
{"formula": "AgCoF3", "space_group": "R-3c", "property": "band gap", "method": {"name": "HSE06, without phonons or spin–orbit coupling", "program": "dft", "known_error": "In our tests on 44 magnetic insulators of 3d metals, HSE06 missed the measured gap, mostly an edge of absorption, by 0.7 eV on average, and was usually too wide."}, "notes": ["Excitations within a partly filled d shell can absorb light far below this gap.", "Coordinates of k are in the reciprocal axes of the conventional cell.", "The remaining notes are on the crystal's structure and ground state.", "r²SCAN+U can choose the wrong magnetic order, or give one to a crystal that really has none."], "values": {"band_gap_eV": 3.03, "gap_type": "indirect", "valence_top_at": "zone-boundary point k = (0, 0.5, 1)", "conduction_bottom_at": "Γ", "least_direct_gap_eV": 3.08, "least_direct_gap_at": "Γ", "sizes_of_the_largest_moments_within_atomic_spheres_μB": {"Co": 2.65}}, "structure": {"cell": {"a": 5.689, "c": 13.441}, "sites": [["Ag", "6a", 0, 0, 0.25], ["Co", "6b", 0, 0, 0], ["F", "18e", 0.4185, 0, 0.25]], "relaxed_in": "r²SCAN+U (U = 2.3 eV on Co)", "starting_structure": "a calculated one from the Alexandria database"}, "ground_state": {"method": "r²SCAN+U", "program": "dft", "energy_above_hull_meV_per_atom": 0, "band_gap_eV": 2.03, "magnetic_order": "antiferromagnetic"}, "run_times": {"this_property": ["HSE06 single point (10 atoms, 4×4×4 k-mesh, spin-polarised): 27 s on 16 vCPUs (AMD EPYC)."]}}